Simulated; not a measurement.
{"series": "cyclo[C(CH3)(SiCl2)CHCHCHCH]* → (MeCp)* + SiCl2* (MeCp is methylcyclopentadienyl, C6H7), on the clean faces of conductors", "what_changes": "the face", "about": "These values are gathered from the members' own records, and the series may have further members that aren't given here. A pair of members is compared in the methods that have both. The methods disagree on it if two put it in opposite orders, each by more than any stated margin, and it's otherwise too close to tell if one is within that margin. Signs are counted likewise. A percentage is null where the mean size is within the margin. Agreement between methods doesn't show that they're right.", "quantities": [{"quantity": "the reaction's energy, in eV", "methods_and_checks": ["Plane-wave PAW DFT. rev-vdW-DF2 made the structures and vibrations, from starts that learned potentials proposed, and r²SCAN+rVV10, optB88-vdW and RPBE are single points on those structures. optB88-vdW is close kin to rev-vdW-DF2, so their agreement shows little, and RPBE has no dispersion, so it binds large fragments too weakly. A star marks what is adsorbed. Each fragment is alone in its cell on a clean face, where a film that grows is crowded and rough. Energies are electronic, with no zero-point energy unless they say so. Against 9 binding energies of H, O and small molecules on Ru, Rh and Ir, derived from measurements, the mean absolute error was 0.33 eV (29% of the mean size) in rev-vdW-DF2, 0.49 (43%) in r²SCAN+rVV10, 0.33 (29%) in optB88-vdW and 0.29 (25%) in RPBE. In rev-vdW-DF2, all of them were too strong. RPBE's error is mostly that of NH₃ and two alkanes, which it binds too weakly or not at all. In rev-vdW-DF2, 7 differences between them of over 0.2 eV (0.61 on average) were 25% off, and 100% had the right sign. So rev-vdW-DF2 missed our pass mark (0.2 eV and 25%, with differences under 50% off and 85% right in sign). Trends between faces are barely tested. No measured case had a halogen, a precursor or a large ligand, or was on Mo or a compound."], "members": [{"member": "HfSi(210)", "rev-vdW-DF2": -0.61, "r²SCAN+rVV10": -0.52, "optB88-vdW": -0.66, "RPBE": -0.79}, {"member": "PtSi(011)", "rev-vdW-DF2": 0.43, "r²SCAN+rVV10": 0.5, "optB88-vdW": 0.5, "RPBE": 0.08}, {"member": "ScSi(010)", "rev-vdW-DF2": -1.64, "r²SCAN+rVV10": -1.61, "optB88-vdW": -1.62, "RPBE": -1.52}, {"member": "ZrSi₂(021)", "rev-vdW-DF2": -0.54, "r²SCAN+rVV10": -0.57, "optB88-vdW": -0.54, "RPBE": -0.84}], "agreement": {"margin": 0.05, "all methods but RPBE": {"on_each_member's_sign": {"agree": 4, "disagree": 0}, "on_each_pair's_order": {"agree": 5, "disagree": 0, "too_close_to_tell": 1}}, "all methods": {"on_each_member's_sign": {"agree": 4, "disagree": 0}, "on_each_pair's_order": {"agree": 5, "disagree": 0, "too_close_to_tell": 1}}, "r²SCAN+rVV10 against rev-vdW-DF2": {"on_each_member's_sign": {"agree": 4, "disagree": 0}, "on_each_pair's_order": {"agree": 5, "disagree": 0, "too_close_to_tell": 1}, "mean_difference": 0.04, "mean_absolute_difference_as_percent_of_the_mean_size": 6.8, "mean_absolute_difference_in_changes_between_members_as_percent_of_their_mean_size": 6.4}, "optB88-vdW against rev-vdW-DF2": {"on_each_member's_sign": {"agree": 4, "disagree": 0}, "on_each_pair's_order": {"agree": 6, "disagree": 0}, "mean_difference": 0.01, "mean_absolute_difference_as_percent_of_the_mean_size": 4.3, "mean_absolute_difference_in_changes_between_members_as_percent_of_their_mean_size": 6.1}, "RPBE against rev-vdW-DF2": {"on_each_member's_sign": {"agree": 4, "disagree": 0}, "on_each_pair's_order": {"agree": 5, "disagree": 0, "too_close_to_tell": 1}, "mean_difference": -0.178, "mean_absolute_difference_as_percent_of_the_mean_size": 29.5, "mean_absolute_difference_in_changes_between_members_as_percent_of_their_mean_size": 24.4}}}, {"quantity": "the barrier, as the rise from the reactants to the highest of them, the top and the products, in eV", "methods_and_checks": ["Plane-wave PAW DFT. rev-vdW-DF2 made the structures and vibrations, from starts that learned potentials proposed, and r²SCAN+rVV10, optB88-vdW and RPBE are single points on those structures. optB88-vdW is close kin to rev-vdW-DF2, so their agreement shows little, and RPBE has no dispersion, so it binds large fragments too weakly. A star marks what is adsorbed. Each fragment is alone in its cell on a clean face, where a film that grows is crowded and rough. Energies are electronic, with no zero-point energy unless they say so. Against 15 barriers of small molecules on Ru, Rh, Ir and NiAl, derived from measurements (three are those of functionals that match molecular beams, one of them RPBE), the mean absolute error was 0.41 eV (46% of the mean size) in rev-vdW-DF2, 0.50 (55%) in r²SCAN+rVV10, 0.35 (39%) in optB88-vdW and 0.16 (18%) in RPBE. On average rev-vdW-DF2 put the 7 from the gas 0.56 eV (77%) too low, the 5 splittings on the surface 0.29 eV (31%) too low and the 3 recombinations 0.28 eV (22%) too high. In rev-vdW-DF2, 29 differences between them of over 0.2 eV (0.87 on average) were 58% off, and 86% had the right sign. So rev-vdW-DF2 missed our pass mark (0.2 eV and 25%, with differences under 50% off and 85% right in sign). RPBE met it. Trends between faces are barely tested. No measured case had a halogen, a precursor or a large ligand, or was on Mo or a silicide."], "members": [{"member": "HfSi(210)", "rev-vdW-DF2": 0.45, "r²SCAN+rVV10": 0.59, "optB88-vdW": 0.33, "RPBE": 0.14}, {"member": "PtSi(011)", "rev-vdW-DF2": 1.48, "r²SCAN+rVV10": 1.69, "optB88-vdW": 1.44, "RPBE": 1.29}, {"member": "ScSi(010)", "note": "On the lowest proposed path DFT couldn't converge this step's saddle, so the barrier is only an estimate, which may be too high or too low. Further bonds part past its top. ", "rev-vdW-DF2": 0.26, "r²SCAN+rVV10": 0.3, "optB88-vdW": 0.27, "RPBE": 0.0}, {"member": "ZrSi₂(021)", "rev-vdW-DF2": 0.72, "r²SCAN+rVV10": 0.96, "optB88-vdW": 0.69, "RPBE": 0.6}], "agreement": {"margin": 0.05, "all methods but RPBE": {"on_each_member's_sign": {"agree": 4, "disagree": 0}, "on_each_pair's_order": {"agree": 6, "disagree": 0}}, "all methods": {"on_each_member's_sign": {"agree": 3, "disagree": 0, "too_close_to_tell": 1}, "on_each_pair's_order": {"agree": 6, "disagree": 0}}, "r²SCAN+rVV10 against rev-vdW-DF2": {"on_each_member's_sign": {"agree": 4, "disagree": 0}, "on_each_pair's_order": {"agree": 6, "disagree": 0}, "mean_difference": 0.157, "mean_absolute_difference_as_percent_of_the_mean_size": 21.6, "mean_absolute_difference_in_changes_between_members_as_percent_of_their_mean_size": 17.0}, "optB88-vdW against rev-vdW-DF2": {"on_each_member's_sign": {"agree": 4, "disagree": 0}, "on_each_pair's_order": {"agree": 6, "disagree": 0}, "mean_difference": -0.045, "mean_absolute_difference_as_percent_of_the_mean_size": 6.9, "mean_absolute_difference_in_changes_between_members_as_percent_of_their_mean_size": 10.2}, "RPBE against rev-vdW-DF2": {"on_each_member's_sign": {"agree": 3, "disagree": 0, "too_close_to_tell": 1}, "on_each_pair's_order": {"agree": 6, "disagree": 0}, "mean_difference": -0.22, "mean_absolute_difference_as_percent_of_the_mean_size": 30.2, "mean_absolute_difference_in_changes_between_members_as_percent_of_their_mean_size": 16.3}}}]}